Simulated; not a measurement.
{"step": "Ta((CH3)3CN)(N(CH3)2)3* → Ta((CH3)3CN)(CH3NCH2)(N(CH3)2)2* + H*", "face": "Al₃Ta(110)", "about": "Part of a network of reactions for the thermal atomic layer deposition of Al3Ta on itself. The slab was cut from the crystal at rev-vdW-DF2's lattice (a = 3.846, c = 8.550 Å), and is 8.1 Å thick, with its lowest 57% of atoms held and Al outermost. In rev-vdW-DF2 it had the lowest surface energy of 23 endings of 9 low-index faces that aren't polar, each in its smallest cell, at chemical potentials midway between those of the film's equilibria with its two neighbouring solids. In rev-vdW-DF2's tests of this slab with Cl, CO and an adatom, a finer k-mesh than the energies' moved an energy of adsorption by up to 0.01 eV (0.7%), a wider cell (where the site was the same) by 0.01 eV (0.6%), and more held layers by 0.04 eV (2.3%), where the percentages are of those energies' mean size.", "method": "Plane-wave PAW DFT in our DFT code. rev-vdW-DF2 made the structures and vibrations, from starts that learned potentials proposed, and r²SCAN+rVV10, optB88-vdW and RPBE are single points on those structures. optB88-vdW is close kin to rev-vdW-DF2, so their agreement shows little, and RPBE has no dispersion, so it binds large fragments too weakly. A star marks what is adsorbed. Each fragment is alone in its cell on a clean face, where a film that grows is crowded and rough. Energies are electronic, with no zero-point energy unless they say so. The slab is Al88Ta24, with its lowest 64 atoms held, in a cell of 1.86 nm² by 27.5 Å, with a dipole correction. Its k-mesh is 2×2 shifted for structures and 3×3 shifted for energies, which are extrapolated from a Gaussian smearing of 0.2 eV. Each energy had a search for lower electronic states. rev-vdW-DF2's also tested for a magnet, and the other methods have spin only where it found one. Wavenumbers are with the slab held still, so by the reduced mass the stretch of a bond to one of its atoms is too low, by up to about half where that atom is much the lighter. Reactants and products are each at their lowest found, and apart, from runs that aren't among those timed here. For a metal complex that any cycle doses, a whole silane, H2, O2, O3 and N2O, that is only among the forms in which it lands from the gas. Free molecules and solids were relaxed in rev-vdW-DF2 too, in cells and meshes of their own, and each method has one cutoff for them and the slab. Atoms count as bonded within 1.22 times the sum of their covalent radii plus 0.1 Å, and hollows of different stacking aren't told apart.", "search": "The learned potential PET-MAD began 18 scans and 40 guesses with the bonds half made, and refined the lowest, which it also tried at 24 other places. Another learned potential climbed from 32 copies of the lowest tops. DFT tried 2 of the lowest paths, and a lower one may exist. Moves between sites and conformers are taken to be faster than the step. One calculator jumped between all these structures, which is the likely cause of any warning on its trajectory's energy.", "known_errors": ["Against 15 barriers of small molecules on Ru, Rh, Ir and NiAl, derived from measurements (three are those of functionals that match molecular beams, one of them RPBE), the mean absolute error was 0.41 eV (46% of the mean size) in rev-vdW-DF2, 0.50 (55%) in r²SCAN+rVV10, 0.35 (39%) in optB88-vdW and 0.16 (18%) in RPBE. On average rev-vdW-DF2 put the 7 from the gas 0.56 eV (77%) too low, the 5 splittings on the surface 0.29 eV (31%) too low and the 3 recombinations 0.28 eV (22%) too high. In rev-vdW-DF2, 29 differences between them of over 0.2 eV (0.87 on average) were 58% off, and 86% had the right sign. So rev-vdW-DF2 missed our pass mark (0.2 eV and 25%, with differences under 50% off and 85% right in sign). RPBE met it. Trends between faces are barely tested. No measured case had a halogen, a precursor or a large ligand, or was on Mo or a silicide.", "In all 26 whole reactions that were checked against tabulated enthalpies (of metal halides, carbonyls and RuO₄), all four methods put the way from the gaseous precursor to the film too far uphill, by a mean 1.6 to 1.9 eV a molecule (47% to 57% of the mean size). Their spread doesn't show this error, and how it's shared among the steps is unknown.", "A random 162 steps were searched again on PET-MAD alone, about three times as hard and from another seed. In rev-vdW-DF2 its top was over 0.1 eV lower (about 14% of a typical barrier) in 24, and that much higher in 11. Only 10 of the lower ones were converged saddles that lead to the products, and those were at most 0.5 eV lower.", "As a test of the program alone, VASP made r²SCAN+rVV10 single points on the same structures for 1099 steps of smaller fragments without spin. Its barriers differed from our DFT code's by a mean 0.004 eV (0.6% of their mean size), and by at most 0.03."], "outcome": "The top is a saddle that was converged on DFT's forces, with a negative curvature along its mode. DFT relaxations from its two sides gave the structures before and after it. Those could stop at 0.05 eV/Å, so either may be a shelf and no true minimum.", "top_above_the_reactants_eV": {"rev-vdW-DF2": 1.22, "r²SCAN+rVV10": 1.35, "optB88-vdW": 1.22, "RPBE": 1.3, "range": "0.13 eV, 10% of their mean size (0.13 eV without RPBE)"}, "top_above_the_free_molecule_eV": {"rev-vdW-DF2": -1.35, "r²SCAN+rVV10": -1.45, "optB88-vdW": -1.48, "RPBE": 1.63, "range": "3.11 eV, 210% of their mean size (0.13 eV without RPBE)", "signs": "differ, but only by RPBE's"}, "reaction_energy_eV": {"rev-vdW-DF2": 0.06, "r²SCAN+rVV10": 0.1, "optB88-vdW": 0.06, "RPBE": 0.14, "range": "0.08 eV, of values near zero (0.04 eV without RPBE)", "signs": "agree"}, "rates": {"about": "By transition-state theory, at kT/h over the highest in free energy of the top and the two sides, with no tunnelling, diffusion or count of equivalent paths. Where two fragments meet, a constant is per site, and is to be multiplied by both coverages. The adsorbate's atoms vibrate harmonically on a rigid slab, with imaginary modes and those under 50 cm⁻¹ raised to that, which understates the entropy of what is loosely bound.", "°C": [200, 300, 400], "forward": {"rev-vdW-DF2_zero_point_change_to_the_top_eV": -0.16, "rev-vdW-DF2_prefactor_over_the_top_at_300_°C_per_s": "2.1e+12", "log10_rate_constant_per_s": {"rev-vdW-DF2": [0.9, 3.0, 4.4], "r²SCAN+rVV10": [-0.5, 1.8, 3.4], "optB88-vdW": [1.0, 3.0, 4.4], "RPBE": [0.1, 2.2, 3.8], "range": [1.5, 1.2, 1.0], "range_without_RPBE": [1.5, 1.2, 1.0]}}, "backward": {"rev-vdW-DF2_zero_point_change_to_the_top_eV": 0.02, "rev-vdW-DF2_prefactor_over_the_top_at_300_°C_per_s": "7.4e+12", "log10_rate_constant_per_s": {"rev-vdW-DF2": [0.2, 2.5, 4.0], "r²SCAN+rVV10": [-0.7, 1.7, 3.4], "optB88-vdW": [0.3, 2.5, 4.1], "RPBE": [0.2, 2.5, 4.0], "range": [1.0, 0.8, 0.7], "range_without_RPBE": [1.0, 0.8, 0.7]}}, "from_the_gas": {"about": "Of an ideal gas that is trapped at every collision, and then either leaves or takes this step, on 15 sites a nm².", "collisions_per_site_and_s_at_10_Pa": [4100.0, 3700.0, 3500.0], "log10_chance_per_collision": {"rev-vdW-DF2": [0.0, 0.0, -0.3], "r²SCAN+rVV10": [0.0, 0.0, -0.1], "optB88-vdW": [0.0, 0.0, -0.1], "RPBE": [-27.5, -24.5, -22.4], "range": [27.5, 24.5, 22.3], "range_without_RPBE": [0.0, 0.0, 0.2]}}}, "in_rev-vdW-DF2": {"apart": {"Ta((CH3)3CN)(N(CH3)2)3*": "Ta to 4 Al and 1 Ta; N to 1 Al (×3)", "Ta((CH3)3CN)(CH3NCH2)(N(CH3)2)2*": "Ta to 4 Al and 1 Ta; C to 1 Al; N to 1 Al (×3)", "H*": "H to 2 Al"}, "along_the_path": {"before": {"eV_against_the_top_on_the_structures_mesh": -1.16, "parting_C21–H22_Å": 1.11, "bonded": "Ta to 4 Al and 1 Ta; N to 1 Al (×3)"}, "top": {"eV_against_the_top_on_the_structures_mesh": 0.0, "parting_C21–H22_Å": 2.02, "bonded": "Ta to 4 Al and 1 Ta; N to 1 Al (×3); H to 1 Al"}, "after": {"eV_against_the_top_on_the_structures_mesh": -0.02, "parting_C21–H22_Å": 2.47, "bonded": "Ta to 4 Al and 1 Ta; N to 1 Al (×3); H to 1 Al"}}, "at_the_top": {"bonds_to_the_slab_Å": {"Ta1–Ta(s)": [2.87], "Ta1–Al(s)": [2.88, 2.97, 3.05, 3.27], "N15–Al(s)": [2.02], "H22–Al(s)": [1.71], "N29–Al(s)": [2.01], "N38–Al(s)": [2.04]}, "own_bonds_Å": {"C2–C6": 1.54, "C6–C7": 1.54, "C6–C11": 1.54, "Ta1–N15": 1.92, "C6–N15": 1.5, "Ta1–N20": 2.26, "C16–N20": 1.47, "N20–C21": 1.31, "Ta1–N29": 2.3, "C25–N29": 1.47, "N29–C30": 1.48, "Ta1–N38": 2.25, "C34–N38": 1.48, "N38–C39": 1.47}, "bader_charge_e": "not given, as its basins were doubtful", "work_function_eV": {"clean": 4.01, "with_it": 3.0}, "d_band_centre_of_the_bonded_atoms_when_clean_eV": 0.47, "largest_move_of_a_slab_atom_Å": 0.23, "wavenumbers_cm-1": "165i 61 70 73 80 103 115 124 126 136 169 175 181 197 201 215 219 222 228 233 248 254 255 266 271 277 281 301 316 327 335 344 375 382 396 401 422 434 485 494 506 511 533 557 631 733 777 883 890 897 903 914 920 949 979 999 1006 1015 1016 1064 1067 1068 1085 1100 1101 1118 1125 1145 1179 1190 1195 1196 1199 1263 1325 1339 1365 1377 1380 1386 1391 1406 1408 1410 1414 1416 1422 1424 1425 1431 1435 1436 1440 1447 1449 1454 1461 1466 1468 1528 2811 2859 2881 2891 2899 2915 2918 2926 2928 2934 2939 2944 2947 2975 2976 2994 3008 3017 3019 3028 3038 3041 3042 3051 3067 3074", "structure_Å": "Ta1 0.00 0.00 1.73; C2 -2.14 -0.22 4.58; H3 -1.45 -1.06 4.73; H4 -1.57 0.72 4.65; H5 -2.87 -0.23 5.41; C6 -2.86 -0.34 3.23; C7 -3.66 -1.66 3.22; H8 -4.07 -1.86 2.22; H9 -3.07 -2.52 3.55; H10 -4.51 -1.57 3.91; C11 -3.92 0.78 3.14; H12 -4.55 0.75 4.04; H13 -3.49 1.79 3.06; H14 -4.59 0.61 2.29; N15 -1.86 -0.26 2.12; C16 1.40 -0.27 4.49; H17 0.64 -1.06 4.48; H18 2.28 -0.62 5.06; H19 0.98 0.60 5.00; N20 1.78 0.10 3.12; C21 3.03 0.44 2.94; H22 4.21 -0.80 1.87; H23 3.73 0.43 3.79; H24 3.34 1.00 2.05; C25 -1.14 2.83 2.66; H26 -1.12 3.94 2.59; H27 -2.00 2.46 2.10; H28 -1.27 2.57 3.73; N29 0.11 2.26 2.12; C30 1.22 2.95 2.82; H31 1.06 4.04 2.75; H32 1.26 2.68 3.89; H33 2.18 2.73 2.35; C34 -0.59 -3.06 2.78; H35 -0.32 -4.12 2.62; H36 -1.60 -2.90 2.39; H37 -0.58 -2.86 3.87; N38 0.37 -2.19 2.06; C39 1.72 -2.64 2.46; H40 1.84 -3.73 2.25; H41 2.52 -2.10 1.93; H42 1.87 -2.54 3.55; Ta(s) 0.11 0.05 -1.14; Al(s) 0.33 2.59 0.15; Al(s) -0.04 -2.48 0.09; Al(s) 2.53 0.92 -0.14; Al(s) -2.34 -0.69 0.21; Al(s) 4.64 -0.83 0.21"}}, "notes": ["Whatever has over nine atoms other than H is in a wider cell than the rest. Each energy is taken against its own cell's clean slab.", "In RPBE the reactant lies above the free molecule at this structure, so that method's rates here mean little."], "run_times": ["a search for a fragment's poses with the learned potential PET-MAD (154 atoms): 2,231 s on 16 vCPUs (AMD EPYC).", "a search for a step's saddles with the learned potential PET-MAD (154 atoms): 2,664 s on 16 vCPUs (AMD EPYC).", "rev-vdW-DF2 search for a saddle and its ends in our DFT code, with the learned potential PET-MAD choosing the steps (154 atoms): 1,263 s on 16 vCPUs (AMD EPYC).", "rev-vdW-DF2 relaxation of a slab in our DFT code (112 atoms): 74 s on 16 vCPUs (AMD EPYC).", "rev-vdW-DF2 single point on a slab in our DFT code, with a search for lower electronic states, 2 runs (112 atoms): 42 to 577 s each on 16 vCPUs (AMD EPYC).", "r²SCAN+rVV10 single point on a slab in our DFT code, with a search for lower electronic states, 2 runs (112 to 154 atoms): 257 to 915 s each on 16 vCPUs (AMD EPYC, Intel Xeon).", "optB88-vdW single point on a slab in our DFT code, with a search for lower electronic states, 2 runs (112 to 154 atoms): 103 to 173 s each on 16 vCPUs (AMD EPYC, Intel Xeon).", "RPBE single point on a slab in our DFT code, with a search for lower electronic states, 2 runs (112 to 154 atoms): 89 to 113 s each on 16 vCPUs (Intel Xeon).", "searches for saddles and their ends with a learned potential, and not DFT (154 atoms): 10 s on one shared H100.", "a run of our DFT code that needed more memory (154 atoms): 374 s on 16 vCPUs (Intel Xeon).", "rev-vdW-DF2 single point on a slab in our DFT code, with a search for lower electronic states (154 atoms): 515 s on 32 vCPUs (Intel Xeon).", "rev-vdW-DF2 force constants of an adsorbate by finite differences in our DFT code, 7 runs (154 atoms): 1,104 to 4,353 s each on 16 vCPUs (AMD EPYC, Intel Xeon)."]}